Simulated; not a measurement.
{"formula": "V4GeC2Sb", "space_group": "P-6m2", "property": "Bader charges", "method": {"name": "r²SCAN, with Bader's analysis of the density", "program": "our DFT code", "known_error": "In our tests on over 100 crystals, our DFT code's and VASP's mean charges of an element differed by 0.01 e in the median, and by about 0.3 e at most, in perchlorates, where our DFT code's match a calculation with all the electrons."}, "notes": ["A Bader charge is not an oxidation state: in a salt it's usually smaller, and in an alloy it also counts how the atoms share the space.", "Our own script averages the atoms' charges, and gives any maximum of the density on a bond between two like atoms of a non-metal or metalloid to those atoms.", "Electrons between the atoms, as in an electride, count as an atom's unless the density has a maximum there.", "The values leave out spin–orbit coupling.", "The remaining notes are on the crystal's structure and ground state.", "r²SCAN can give a metal moments that are too large, or that the real one lacks, and can choose the wrong order."], "caution": "The crystal's structure or ground state is in some doubt; see the notes after the results.", "values": {"mean_charges_e": {"V": 1.27, "Ge": -0.8, "C": -1.82, "Sb": -0.65}, "mean_basin_volumes_Å3": {"V": 9.2, "Ge": 19.0, "C": 11.4, "Sb": 22.8}}, "structure": {"cell": {"a": 3.091, "c": 12.264}, "sites": [["V", "2g", 0, 0, 0.321], ["V", "2h", "1/3", "2/3", 0.1556], ["Ge", "1a", 0, 0, 0], ["C", "2i", "2/3", "1/3", 0.2401], ["Sb", "1d", "1/3", "2/3", 0.5]], "relaxed_in": "r²SCAN", "starting_structure": "a calculated one from the Open Quantum Materials Database"}, "ground_state": {"method": "r²SCAN", "program": "our DFT code", "energy_above_hull_meV_per_atom": 86, "magnetic_order": "ferromagnetic", "kind_of_order_is_decided_in_this_method": false}, "notes_on_the_results": {"notes": ["The remaining notes are on the crystal's structure and ground state.", "The magnetic order is undecided, since the lowest states are too close to rank with confidence."]}, "run_times": {"this_property": ["Our DFT code, r²SCAN single point with Bader charges (8 atoms, 1,024 k-points, spin-polarised): 95 s on 4 vCPUs (AMD EPYC)."]}}